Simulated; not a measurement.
{"film": "amorphous In–Sn–Zn oxide (In:Sn:Zn = 1:1:1)", "defect": "one added H", "series": "Added H atoms in amorphous In–Sn–Zn oxide (In:Sn:Zn = 1:1:1), from site to site", "method": "Plane-wave PAW DFT in our DFT code, at the one k-point (¼, ¼, ¼) and at the film's own fixed lattice. r²SCAN found the structures, with the middle of a smooth cutoff at 330 eV in the searches and then at 540 eV. HSE06, DD-PBE0 and HISS are single points at those structures, at 510 eV. DD-PBE0 has 1/ε∞ = 0.256 of exact exchange, by the film's calculated ε∞, and HISS is a double range-separated hybrid. An even number of electrons was relaxed without spin, and then tested for a lower magnetic state in r²SCAN, but in the hybrids only at saddles with a narrow gap. \"HSE06, relaxed\" is no single point, but has each structure converged again in HSE06. At each charge DFT relaxed starting structures about the site, and for a full shell that stayed there a learned potential proposed more. The lowest form at the site was taken, which needn't be the lowest in the cell. Where hops were searched, it then settled, step by step, into any lower minimum that it reaches with its electrons kept, either over less than 0.2 eV or, if that minimum is no hop away, by a way no higher than its lowest hop. Values are for the settled form unless they say otherwise. H was searched throughout one sphere, of radius 3.5 Å about an O, so its forms lie at different places. At +1 it's a hydroxyl. At −1 it was searched as H⁻ on metal, and separately as a hydroxyl beside two electrons that metals trap within 4.2 Å of the H, and a level takes the lower of those in each method unless it says otherwise. That second search mostly began by drawing two metals together as the O between them made way, or by making room for a lone pair on any Sn, Sb or Ge. It had no learned potential, hops or settling, so how fast its form arises is unknown, and charge 0 wasn't started from it. A hop moves an O or H by over 1.5 Å to another site, or changes what an H is bonded to. It keeps any trapped electrons at every minimum and saddle on its way, and in r²SCAN has a barrier back of at least 0.15 eV. Its barrier is r²SCAN's highest saddle over the start, with no zero-point energy or correction for images. Where it has several, those within 0.1 eV of that one were tested too, and some lower ones, as where its prefactor is large. Its rate adds the waiting time over any of them that lengthens the wait by a quarter or more in some method. An untested one may still be the slowest. A rate is along that one way, and counts no time in any minimum but the start. A hop's end may fall further. A single hop may be undone, so these aren't the activation energies of diffusion. Climbing-image nudged elastic bands (NEBs) ran towards the likeliest neighbouring minima. A saddle was sought at each hump, and any that converged was relaxed down both sides, until saddles, or NEBs with no hump, joined the two ends, or a few rounds had run. The lowest hops found are given, with each sort of end in turn. Rates are from harmonic transition-state theory with quantum modes and no thermal expansion, times Skodje and Truhlar's tunnelling factor for a parabolic barrier. A prefactor is one saddle's rate divided by exp(−barrier/kT), so it includes the zero-point energy, which the barrier leaves out. Every method's rate has r²SCAN's prefactor, in which any other mode within 15 cm⁻¹ of zero counts as 15. The modes are the whole cell's, at the lower cutoff. Structures and charges are r²SCAN's. A metal counts as bonded to O and to H within 2.65 and 2.45 Å for In, 2.6 and 2.35 Å for Sn and 2.5 and 2.25 Å for Zn. A bond to O is broken or made if it passes that by 0.15 Å on both sides. Coordinates are in Å from the O, the vacant site, the H or the middle of two H.", "film's_making": "The film is modelled by 6 cubic and periodic cells of 150 atoms, with no surface and no hydrogen of their own. They're fully oxidised (In at +3, Sn at +4, Zn at +2), so no cation dopes them, and they have no carriers. A learned potential cooled each from a melt, at 30 K/ps from 1,900 to 700 K, at no pressure. Its cations began mixed at random, and cells so small can't show whether they would separate. 1 more of this film's cells was dropped for beginning to crystallise. r²SCAN relaxed the cells to zero pressure, though a cube keeps a shear stress, mostly of 1 to 2 GPa, and aged them: it put a vacancy (neutral, and +2) or a proton at each O, or a hydride beside each metal atom, relaxed, undid that and relaxed again, and kept forms that were over 0.04 eV lower with no O–O or metal–metal bond. A wider search can still find lower ones. A sputtered or ALD film isn't made so, and its structure may differ.", "known_errors": "A random sample of defects was repeated, across some tens of amorphous oxides of In or Sn with various other cations. At the same structures, 55 r²SCAN barriers differed in VASP by 0.04 eV (root mean square; 5% of their mean). Against the RPA at the same structures, 227 barriers differed by 14% of their mean in r²SCAN, 8% in HSE06, 7% in DD-PBE0 and 18% in HISS (root mean squares). On average r²SCAN's were 7% lower, and HISS's 7% higher. The following tests are of the same methods in amorphous In–Ga–Zn oxides, and not in this film. At 34 sites r²SCAN's search was repeated with twice the effort and another seed. Of their 50 lowest barriers, 37 stayed within 0.05 eV. The rest moved by a median of 24%, and three several-fold, mostly as the defect began in another form. At the full cutoff and with opposite finite differences, 12 hops' r²SCAN prefactors moved by 0.08 of a decade (root mean square; 20%), but the harmonic approximation itself wasn't tested. Converged again in cells eight times as large, in r²SCAN at the lower cutoff, 61 barriers moved by 0.10 eV (root mean square; 12% of their mean), and most where the defect rearranges the film widely. Nine more had saddles whose filled level lay over r²SCAN's conduction edge or within 0.3 eV of it, and at least four of those ionised. Even with their electrons kept at the defect, the nine fell by 25% on average (17% in HSE06 at those structures), and two by over 75%. ", "lab_check": "Nothing that this method gives for defects in this film has been checked against measurements. Against six measured amorphous oxides with Sn or Mg, HSE06's gaps were on average 31% too narrow, and HISS's and DD-PBE0's 12 and 15% off (root mean squares). What follows is of the same method in oxides of In, Ga and Zn alone. We found no measurement of single hops in a film, or of H⁻'s, so only H⁺'s long-range diffusion was tested. For H⁺ in crystalline In₂O₃, HSE06's diffusivity at 450 °C was 6 times the measured one, within our bar of 30 times, but its activation energy was 44% (0.21 eV) too high, which misses our bar of 25%. In amorphous InGaZnO₄, HSE06's diffusivity (a geometric mean of eight cells) was off from four measured ones by a factor of 12 (from the logarithms' root mean square), within the bar of 30, being about 12 times too low at 100 °C and 19 times too high at 400. Its activation energy was 54% (0.44 eV) over the slope through those four, which misses the bar of 25%, and the other methods' were 46 to 68% over. The search was widened after the first comparison, in which HSE06 had a factor of 14 and 61%. The four are from one study, by way of a later paper's figure, of films rich in H whose ratio we took to be 1:1:1, and don't lie on one line: deuterium's slope up to 200 °C is 0.89 eV, and H's from 300 °C is 1.29. In crystalline ZnO, where we set no bar as measured slopes disagree, HSE06's diffusivity at 300 °C was about 85 times two measured ones, which traps may lower. Models of films' anneals and transistors' drift that were built on like calculations have missed their tests against measurements.", "cell": {"atoms": "In20 Sn20 Zn20 O90", "side_Å": 12.47, "film's_density_g/cm³": 6.49}, "site": "cell 5, site 117, an O that was chosen at random, apart from its cell's others", "charges": [{"charge": "+1", "start": {"hydrogen_is": "a hydroxyl", "hydrogen": [{"nearest_O_Å": 1.025, "next_O_Å": 1.5, "between_those_O_Å": 2.52, "nearest_O's_metals": "Zn at 1.96 Å (4 O), In at 2.08 Å (6 O), In at 2.24 Å (6 O)", "Bader_charge_e": 0.63}]}, "search": "39 relaxations at neighbouring places, 40 NEBs and 46 saddles", "hops": [{"hop": "the proton moves to another O", "saddles_on_the_way": 2, "at_the_highest": "H turns on its O", "H_moves_Å": [3.78], "film's_change": {"furthest_move": "Zn by 0.33 Å", "bonds_broken": "1 Zn–O"}, "saddle": {"its_unstable_mode_moves_most": "H", "hydrogen": [{"nearest_O_Å": 0.968, "next_O_Å": 2.15, "between_those_O_Å": 3.01, "nearest_O's_metals": "Zn at 1.99 Å (5 O), In at 2.23 Å (6 O)", "Bader_charge_e": 0.53}], "atoms_within_3.5_Å_of_the_moving_H_xyz": "H 0.00 0.00 0.00; O 0.78 -0.51 -0.27; O -0.75 1.91 0.65; O -2.01 -0.80 -0.08; In -0.73 -1.29 -1.72; Sn 0.37 0.93 2.09; Zn 1.35 -1.87 1.07; Zn -2.35 1.03 -0.37; O -1.20 0.94 -2.11; Zn 0.08 2.36 -1.27; O 2.05 1.71 1.09; O -1.46 0.04 2.60; O 1.35 -0.64 2.71; O -0.25 -3.18 -1.08; Zn -1.69 -1.86 2.39", "imaginary_wavenumber_cm⁻¹": 286}, "end": {"hydrogen_is": "a hydroxyl", "hydrogen": [{"nearest_O_Å": 0.972, "next_O_Å": 2.22, "between_those_O_Å": 3.18, "nearest_O's_metals": "Zn at 2.03 Å (4 O), In at 2.27 Å (6 O), Sn at 2.29 Å (6 O)", "Bader_charge_e": 0.57}]}, "end_over_the_start_eV": {"r²SCAN": 0.48, "HSE06": 0.52, "DD-PBE0": 0.52, "HISS": 0.55, "HSE06, relaxed": 0.51}, "barrier_eV": {"r²SCAN": 1.19, "HSE06": 1.23, "DD-PBE0": 1.24, "HISS": 1.36, "HSE06, relaxed": 1.23}, "barrier's_range_across_methods": {"eV": 0.17, "percent_of_their_mean": 13}, "zero-point_change_eV": -0.03, "rates": {"100 °C": {"prefactor_THz": 30.0, "log10_of_the_rate_per_second": {"r²SCAN": -2.7, "HSE06": -3.2, "DD-PBE0": -3.2, "HISS": -4.9, "HSE06, relaxed": -3.2}, "range_in_decades": 2.3, "H's_rate_over_D's": 1.0}, "250 °C": {"prefactor_THz": 33.0, "log10_of_the_rate_per_second": {"r²SCAN": 2.0, "HSE06": 1.6, "DD-PBE0": 1.6, "HISS": 0.4, "HSE06, relaxed": 1.6}, "range_in_decades": 1.6, "H's_rate_over_D's": 1.0}, "400 °C": {"prefactor_THz": 37.0, "log10_of_the_rate_per_second": {"r²SCAN": 4.6, "HSE06": 4.3, "DD-PBE0": 4.3, "HISS": 3.4, "HSE06, relaxed": 4.3}, "range_in_decades": 1.3, "H's_rate_over_D's": 1.0}}}, {"hop": "the proton moves to another O", "saddles_on_the_way": 1, "H_moves_Å": [2.88], "film's_change": {"furthest_move": "In by 0.62 Å", "move_over_0.5_Å": "1 In", "bonds_broken": "2 In–O and 1 Zn–O"}, "saddle": {"its_unstable_mode_moves_most": "H", "hydrogen": [{"nearest_O_Å": 1.207, "next_O_Å": 1.27, "between_those_O_Å": 2.46, "nearest_O's_metals": "Zn at 1.94 Å (4 O), Sn at 2.12 Å (6 O), Zn at 2.21 Å (5 O)", "Bader_charge_e": 0.6}], "atoms_within_3.5_Å_of_the_moving_H_xyz": "H 0.00 0.00 0.00; O -0.45 -0.81 0.78; O 0.37 0.68 -1.00; Zn 1.20 -0.39 1.71; In -1.06 -0.49 -1.88; O 1.21 1.52 1.52; O -1.79 1.82 0.79; Sn -2.34 -0.12 1.45; O -0.66 -2.39 -1.36; Zn 0.31 2.59 -1.27; Zn -0.14 -2.98 0.47; In 2.10 0.39 -2.44; O -3.17 -0.90 -0.26; Sn -0.49 2.38 2.29; O -1.22 0.60 3.06", "imaginary_wavenumber_cm⁻¹": 1021}, "end": {"hydrogen_is": "a hydroxyl", "hydrogen": [{"nearest_O_Å": 1.022, "next_O_Å": 1.45, "between_those_O_Å": 2.46, "nearest_O's_metals": "Zn at 1.93 Å (4 O), Sn at 2.11 Å (6 O), Zn at 2.37 Å (5 O)", "Bader_charge_e": 0.61}]}, "end_over_the_start_eV": {"r²SCAN": 0.79, "HSE06": 0.8, "DD-PBE0": 0.81, "HISS": 0.89, "HSE06, relaxed": 0.8}, "barrier_eV": {"r²SCAN": 1.21, "HSE06": 1.28, "DD-PBE0": 1.29, "HISS": 1.45, "HSE06, relaxed": 1.29}, "barrier's_range_across_methods": {"eV": 0.24, "percent_of_their_mean": 19}, "zero-point_change_eV": -0.13, "rates": {"100 °C": {"prefactor_THz": 300.0, "log10_of_the_rate_per_second": {"r²SCAN": -1.8, "HSE06": -2.9, "DD-PBE0": -3.0, "HISS": -5.1, "HSE06, relaxed": -2.9}, "range_in_decades": 3.3, "H's_rate_over_D's": 4.2}, "250 °C": {"prefactor_THz": 85.0, "log10_of_the_rate_per_second": {"r²SCAN": 2.3, "HSE06": 1.6, "DD-PBE0": 1.5, "HISS": 0.0, "HSE06, relaxed": 1.5}, "range_in_decades": 2.3, "H's_rate_over_D's": 2.6}, "400 °C": {"prefactor_THz": 48.0, "log10_of_the_rate_per_second": {"r²SCAN": 4.7, "HSE06": 4.1, "DD-PBE0": 4.0, "HISS": 2.8, "HSE06, relaxed": 4.0}, "range_in_decades": 1.8, "H's_rate_over_D's": 2.1}}}, {"hop": "the proton moves to another O", "saddles_on_the_way": 2, "at_the_highest": "H turns on its O", "H_moves_Å": [3.77], "film's_change": {"furthest_move": "O by 0.45 Å", "bonds_broken": "1 Zn–O"}, "saddle": {"its_unstable_mode_moves_most": "H", "hydrogen": [{"nearest_O_Å": 0.974, "next_O_Å": 2.3, "between_those_O_Å": 2.96, "nearest_O's_metals": "Zn at 2.00 Å (4 O), In at 2.10 Å (6 O), In at 2.46 Å (6 O)", "Bader_charge_e": 0.56}], "atoms_within_3.5_Å_of_the_moving_H_xyz": "H 0.00 0.00 0.00; O 0.87 -0.43 0.03; Zn 1.39 1.47 -0.32; In -0.24 -2.20 -0.14; O -0.37 2.15 -0.71; O -1.09 0.16 2.03; Zn -1.75 1.64 0.88; O -1.51 -1.50 -1.53; O 2.44 0.94 -1.89; O 1.93 -0.10 2.68; In 2.80 -1.17 -1.32; O 0.11 -2.64 2.04; O 1.14 -2.30 -2.14; O -3.31 0.63 0.35", "imaginary_wavenumber_cm⁻¹": 579}, "end": {"hydrogen_is": "a hydroxyl", "hydrogen": [{"nearest_O_Å": 1.001, "next_O_Å": 1.66, "between_those_O_Å": 2.63, "nearest_O's_metals": "Sn at 2.02 Å (5 O), In at 2.41 Å (6 O)", "Bader_charge_e": 0.63}]}, "end_over_the_start_eV": {"r²SCAN": -0.07, "HSE06": -0.1, "DD-PBE0": -0.1, "HISS": -0.12, "HSE06, relaxed": -0.13}, "barrier_eV": {"r²SCAN": 1.3, "HSE06": 1.31, "DD-PBE0": 1.31, "HISS": 1.31, "HSE06, relaxed": 1.31}, "barrier's_range_across_methods": {"eV": 0.02, "percent_of_their_mean": 1}, "zero-point_change_eV": -0.01, "rates": {"100 °C": {"prefactor_THz": 24.0, "log10_of_the_rate_per_second": {"r²SCAN": -4.1, "HSE06": -4.3, "DD-PBE0": -4.3, "HISS": -4.3, "HSE06, relaxed": -4.4}, "range_in_decades": 0.2, "H's_rate_over_D's": 1.2}, "250 °C": {"prefactor_THz": 28.0, "log10_of_the_rate_per_second": {"r²SCAN": 1.0, "HSE06": 0.8, "DD-PBE0": 0.8, "HISS": 0.9, "HSE06, relaxed": 0.8}, "range_in_decades": 0.2, "H's_rate_over_D's": 1.2}, "400 °C": {"prefactor_THz": 31.0, "log10_of_the_rate_per_second": {"r²SCAN": 3.8, "HSE06": 3.7, "DD-PBE0": 3.7, "HISS": 3.7, "HSE06, relaxed": 3.7}, "range_in_decades": 0.1, "H's_rate_over_D's": 1.2}}}], "notes": ["It also shifts to and from a neighbouring place, over less than 0.2 eV and with too low a barrier back to count as a hop."]}, {"charge": "−1", "start": {"hydrogen_is": "H on metal", "hydrogen": [{"nearest_O_Å": 2.547, "its_metals": "Sn at 1.79 Å (4 O)", "Bader_charge_e": -0.42}]}, "search": "43 relaxations at neighbouring places, 23 NEBs and 27 saddles", "ionising": "It can give electrons to the conduction band, as it becomes a hydroxyl. In r²SCAN the lowest such way found has its top 1.67 eV over the start. That is only an upper bound, and has no rate, since the band lies well over its true edge at this k-point.", "hops": [{"hop": "H moves among the metals", "saddles_on_the_way": 1, "H_moves_Å": [2.14], "film's_change": {"furthest_move": "O by 2.03 Å", "move_over_0.5_Å": "3 O", "bonds_broken": "3 In–O and 1 Zn–O", "bonds_made": "1 In–O and 4 Zn–O"}, "saddle": {"its_unstable_mode_moves_most": "O", "hydrogen": [{"nearest_O_Å": 2.448, "its_metals": "Sn at 1.79 Å (4 O)", "Bader_charge_e": -0.41}], "moving_O's_metals": "Zn at 1.98 Å (5 O), Sn at 1.99 Å (4 O), In at 2.09 Å (6 O)", "atoms_within_3.5_Å_of_the_moving_O_xyz": "O 0.00 0.00 0.00; Zn 1.98 0.02 0.09; Sn -1.40 0.57 -1.29; In -0.47 -1.49 1.38; H -2.60 0.30 0.01; O 1.71 1.99 0.39; O 1.35 -2.30 0.06; O -0.12 1.54 -2.51; O -1.59 -1.28 -2.18; Zn 0.44 2.51 1.76; O 0.70 -0.68 2.99; In 0.52 -2.37 -2.04; Zn 1.64 2.12 -1.84; O -2.10 -0.77 2.48; O 2.86 0.50 -1.70; O -2.20 -2.60 0.38", "imaginary_wavenumber_cm⁻¹": 59}, "end": {"hydrogen_is": "H on metal", "hydrogen": [{"nearest_O_Å": 2.449, "its_metals": "Sn at 1.84 Å (4 O), In at 2.28 Å (5 O)", "Bader_charge_e": -0.42}]}, "end_over_the_start_eV": {"r²SCAN": 0.06, "HSE06": 0.07, "DD-PBE0": 0.07, "HISS": 0.12, "HSE06, relaxed": 0.05}, "barrier_eV": {"r²SCAN": 0.55, "HSE06": 0.62, "DD-PBE0": 0.62, "HISS": 0.78, "HSE06, relaxed": 0.62}, "barrier's_range_across_methods": {"eV": 0.23, "percent_of_their_mean": 35}, "zero-point_change_eV": -0.04, "rates": {"100 °C": {"prefactor_THz": 12.0, "log10_of_the_rate_per_second": {"r²SCAN": 5.6, "HSE06": 4.7, "DD-PBE0": 4.6, "HISS": 2.6, "HSE06, relaxed": 4.7}, "range_in_decades": 3.1, "H's_rate_over_D's": 1.0}, "250 °C": {"prefactor_THz": 11.0, "log10_of_the_rate_per_second": {"r²SCAN": 7.7, "HSE06": 7.1, "DD-PBE0": 7.0, "HISS": 5.5, "HSE06, relaxed": 7.1}, "range_in_decades": 2.2, "H's_rate_over_D's": 1.0}, "400 °C": {"prefactor_THz": 10.0, "log10_of_the_rate_per_second": {"r²SCAN": 8.9, "HSE06": 8.4, "DD-PBE0": 8.3, "HISS": 7.2, "HSE06, relaxed": 8.4}, "range_in_decades": 1.7, "H's_rate_over_D's": 1.0}}}, {"hop": "from H on metal to a hydroxyl", "saddles_on_the_way": 1, "H_moves_Å": [1.81], "film's_change": {"furthest_move": "O by 0.62 Å", "move_over_0.5_Å": "1 O", "bonds_broken": "1 In–O", "bonds_made": "1 In–O and 1 Zn–O"}, "saddle": {"its_unstable_mode_moves_most": "H", "hydrogen": [{"nearest_O_Å": 1.43, "next_O_Å": 2.56, "between_those_O_Å": 2.85, "nearest_O's_metals": "Zn at 1.93 Å (4 O), In at 2.15 Å (6 O), In at 2.23 Å (6 O), Sn at 2.47 Å (4 O)", "its_metals": "Sn at 1.76 Å (4 O)", "Bader_charge_e": 0.01}], "atoms_within_3.5_Å_of_the_moving_H_xyz": "H 0.00 0.00 0.00; O 0.87 -1.09 -0.34; Sn -0.81 0.28 -1.53; O 2.14 1.38 0.30; In 0.15 -2.24 1.32; Zn 2.67 -0.47 -0.01; Zn 0.92 1.96 1.68; O -1.58 -1.34 2.10; O -1.15 -1.63 -2.24; O 0.47 1.10 -2.81; Zn -1.78 0.43 2.51; O -2.50 1.31 -1.76; Zn 2.22 1.58 -2.04; O 1.24 -1.32 2.91; In 0.97 -2.71 -1.86; O -0.18 1.25 3.25", "imaginary_wavenumber_cm⁻¹": 1341}, "end": {"hydrogen_is": "a hydroxyl", "hydrogen": [{"nearest_O_Å": 0.98, "next_O_Å": 1.79, "between_those_O_Å": 2.53, "nearest_O's_metals": "Zn at 2.00 Å (4 O), In at 2.15 Å (6 O), Sn at 2.30 Å (4 O)", "Bader_charge_e": 0.58}], "trapped_electrons": {"of_the_highest_filled_level": "Sn with 4 O has 30% (and gains 0.89 e)"}}, "end_over_the_start_eV": {"r²SCAN": 0.68, "HSE06": 0.67, "DD-PBE0": 0.69, "HISS": 0.94, "HSE06, relaxed": 0.66}, "barrier_eV": {"r²SCAN": 1.68, "HSE06": 1.73, "DD-PBE0": 1.74, "HISS": 1.94, "HSE06, relaxed": 1.73}, "barrier's_range_across_methods": {"eV": 0.26, "percent_of_their_mean": 15}, "zero-point_change_eV": -0.06, "rates": {"100 °C": {"prefactor_THz": 850.0, "log10_of_the_rate_per_second": {"r²SCAN": -7.7, "HSE06": -8.4, "DD-PBE0": -8.6, "HISS": -11.2, "HSE06, relaxed": -8.4}, "range_in_decades": 3.5, "H's_rate_over_D's": 3.7}, "250 °C": {"prefactor_THz": 290.0, "log10_of_the_rate_per_second": {"r²SCAN": -1.7, "HSE06": -2.2, "DD-PBE0": -2.3, "HISS": -4.2, "HSE06, relaxed": -2.2}, "range_in_decades": 2.5, "H's_rate_over_D's": 2.0}, "400 °C": {"prefactor_THz": 210.0, "log10_of_the_rate_per_second": {"r²SCAN": 1.8, "HSE06": 1.4, "DD-PBE0": 1.3, "HISS": -0.2, "HSE06, relaxed": 1.4}, "range_in_decades": 1.9, "H's_rate_over_D's": 1.7}}, "notes": ["At the end, in r²SCAN, the highest filled level lies over the conduction edge or within 0.3 eV of it, so in a larger cell the band may take its electrons."]}], "notes": ["The search ended while the defect was still finding lower forms, so few of this one's hops were tried."]}], "note_on_the_runs": "A run of rough relaxations has up to four, with the time of all and the steps of the longest.", "run_times": ["rough r²SCAN relaxations of a search, in our DFT code, 23 runs (151 atoms): 304 to 1,558 s each on 4 vCPUs (AMD EPYC, AMD EPYC 9755, Intel Xeon).", "rough r²SCAN bands, with their saddles and descents, in our DFT code, 63 runs (151 atoms): 286 to 6,762 s each on 4 vCPUs (AMD EPYC, AMD EPYC 9755, Intel Xeon).", "r²SCAN saddle search and single point, in our DFT code, 6 runs (151 atoms): 197 to 847 s each on 8 vCPUs (AMD EPYC, Intel Xeon).", "single points in HSE06, DD-PBE0, HISS, with the search for lower states, in our DFT code, 5 runs (151 atoms): 39 to 50 s each on one H100.", "HSE06 saddle search and single point, in our DFT code, 3 runs (151 atoms): 581 to 671 s each on 16 vCPUs (AMD EPYC).", "r²SCAN relaxation and single point, in our DFT code, 5 runs (151 atoms): 173 to 452 s each on 8 vCPUs (AMD EPYC, AMD EPYC 9755, Intel Xeon).", "single points in HSE06, DD-PBE0, HISS, with the search for lower states, in our DFT code, 5 runs (151 atoms): 643 to 1,445 s each on 16 vCPUs (AMD EPYC, Intel Xeon).", "HSE06 relaxation and single point, in our DFT code, 3 runs (151 atoms): 357 to 1,640 s each on 16 vCPUs (AMD EPYC, Intel Xeon).", "the whole cell's rough r²SCAN force constants, by finite differences, in our DFT code, 7 runs (151 atoms): 137 to 172 s each on one H100.", "HSE06 saddle search and single point, in our DFT code, 2 runs (151 atoms): 27 to 28 s each on one H100.", "HSE06 relaxation and single point, in our DFT code, 2 runs (151 atoms): 23 to 29 s each on one H100."]}